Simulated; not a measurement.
{"fragment": "chd", "formula": "C6H8", "abbreviations": {"chd": "1,3-cyclohexadiene, C6H8"}, "face": "Mo₅Si₃(110)", "about": "Part of a network of reactions for the thermal atomic layer deposition of Mo5Si3 on itself. The slab was cut from the crystal at rev-vdW-DF2's lattice (a = 9.661, c = 4.905 Å), and is 6.8 Å thick, with its lowest 39% of atoms held and Si outermost. In rev-vdW-DF2 it had the lowest surface energy of 18 endings of 3 low-index faces that aren't polar, each in its smallest cell, at chemical potentials midway between those of the film's equilibria with its two neighbouring solids. In rev-vdW-DF2's tests of this slab with Cl, CO and an adatom, a finer k-mesh than the energies' moved an energy of adsorption by up to 0.01 eV (0.7%), a wider cell (where the site was the same) by 0.010 eV (0.5%), and more held layers by 0.11 eV (5.8%), where the percentages are of those energies' mean size.", "method": "Plane-wave PAW DFT. rev-vdW-DF2 made the structures and vibrations, from starts that learned potentials proposed, and r²SCAN+rVV10, optB88-vdW and RPBE are single points on those structures. optB88-vdW is close kin to rev-vdW-DF2, so their agreement shows little, and RPBE has no dispersion, so it binds large fragments too weakly. A star marks what is adsorbed. Each fragment is alone in its cell on a clean face, where a film that grows is crowded and rough. Energies are electronic, with no zero-point energy unless they say so. The slab is Mo30Si24, with its lowest 21 atoms held, in a cell of 1.01 nm² by 25 Å, with a dipole correction. Its k-mesh is 2×2 shifted for structures and 3×3 for energies, which are extrapolated from a Gaussian smearing of 0.2 eV. Each energy had a search for lower electronic states. rev-vdW-DF2's also tested for a magnet, and the other methods have spin only where it found one. Free molecules and solids were relaxed in rev-vdW-DF2 too, in cells and meshes of their own, and each method has one cutoff for them and the slab. Atoms count as bonded within 1.22 times the sum of their covalent radii plus 0.1 Å, and hollows of different stacking aren't told apart. Wavenumbers are with the slab held still, so by the reduced mass the stretch of a bond to one of its atoms is too low, by up to about half where that atom is much the lighter.", "search": "The learned potential PET-MAD relaxed 112 starts, which were made by docking it at random sites. It then tried 96 changes to the lowest. Another learned potential relaxed 144 more starts. DFT relaxed 4 of the proposed structures.", "known_errors": ["Against 9 binding energies of H, O and small molecules on Ru, Rh and Ir, derived from measurements, the mean absolute error was 0.33 eV (29% of the mean size) in rev-vdW-DF2, 0.49 (43%) in r²SCAN+rVV10, 0.33 (29%) in optB88-vdW and 0.29 (25%) in RPBE. In rev-vdW-DF2, all of them were too strong. RPBE's error is mostly that of NH₃ and two alkanes, which it binds too weakly or not at all. In rev-vdW-DF2, 7 differences between them of over 0.2 eV (0.61 on average) were 25% off, and 100% had the right sign. So rev-vdW-DF2 missed our pass mark (0.2 eV and 25%, with differences under 50% off and 85% right in sign). Trends between faces are barely tested. No measured case had a halogen, a precursor or a large ligand, or was on Mo or a compound.", "A random 75 early fragments were searched again, about three times as hard and from another seed. In rev-vdW-DF2 that found a state over 0.1 eV lower (3% of a mean formation energy) in 6 of them, by at most 0.8 eV. The larger ones among them had had about 50 to 65 starts on PET-MAD, where later ones have 112."], "first_starts_that_became_something_else_on_PET-MAD": {"cyclo[CCHCH2CH2CHCH]* + H*": 4}, "adsorption_energy_eV": {"reaction": "chd(g) → chd*", "rev-vdW-DF2": -1.84, "r²SCAN+rVV10": -2.03, "optB88-vdW": -1.77, "RPBE": -0.49, "range": "1.54 eV, 100% of their mean size (0.26 eV without RPBE)", "signs": "agree"}, "formation_energy_eV": {"reaction": "6 CH4(g) → chd* + 8 H2(g)", "rev-vdW-DF2": 4.71, "r²SCAN+rVV10": 5.37, "optB88-vdW": 4.73, "RPBE": 6.78, "range": "2.07 eV, 38% of their mean size (0.66 eV without RPBE)", "signs": "agree"}, "desorption": {"about": "Whole, by detailed balance with an ideal gas, assuming that every collision sticks with no barrier, on 15 sites a nm². It may react sooner. The adsorbate's atoms vibrate harmonically on a rigid slab, with imaginary modes and those under 50 cm⁻¹ raised to that, which understates the entropy of what is loosely bound.", "°C": [200, 300, 400], "rev-vdW-DF2_zero_point_change_on_adsorbing_eV": 0.04, "free_energy_of_adsorption_at_10_Pa_eV": {"rev-vdW-DF2": [-0.41, -0.12, 0.17], "r²SCAN+rVV10": [-0.6, -0.31, -0.02], "optB88-vdW": [-0.34, -0.05, 0.24]}, "log10_rate_constant_per_s": {"rev-vdW-DF2": [-0.4, 2.9, 5.2], "r²SCAN+rVV10": [-2.4, 1.2, 3.7], "optB88-vdW": [0.3, 3.5, 5.7], "range": [2.7, 2.3, 2.0]}, "unbound_at_this_structure_or_too_weakly_bound_for_a_rate_in": ["RPBE"]}, "in_rev-vdW-DF2": {"bonded": "C to 1 Si (×2); C to 1 Mo (×2)", "bonds_to_the_slab_Å": {"C1–Si(s)": [1.93], "C3–Mo(s)": [2.55], "C5–Mo(s)": [2.57], "C13–Si(s)": [1.93]}, "own_bonds_Å": {"C1–C3": 1.5, "C3–C5": 1.39, "C5–C7": 1.51, "C7–C10": 1.53, "C1–C13": 1.53, "C10–C13": 1.53}, "bader_charge_e": -1.27, "bader_charges_e": {"C1": -0.58, "C3": -0.14, "C5": -0.14, "C7": 0.04, "C10": 0.05, "C13": -0.59}, "work_function_eV": {"clean": 4.92, "with_it": 4.09}, "d_band_centre_of_the_bonded_atoms_when_clean_eV": -0.32, "largest_move_of_a_slab_atom_Å": 0.15, "wavenumbers_cm-1": "82 122 176 178 250 257 381 452 514 550 655 731 755 808 863 885 892 934 972 1010 1038 1053 1067 1122 1180 1191 1233 1257 1302 1312 1342 1410 1429 1483 2900 2909 2932 2937 2950 2960 2966 3037", "poses_and_their_eV_above_it_on_the_structures_mesh": [["C to 1 Si (×2); C to 1 Mo (×2)", 0.0], ["C to 1 Mo (×2); C to 1 Si (×2)", 0.0], ["C to 1 Si (×2)", 0.32], ["C to 1 Mo; C to 1 Si (×2)", 0.38]], "structure_Å": "C1 0.00 0.00 1.77; H2 0.68 -0.21 2.61; C3 -0.94 -1.13 1.48; H4 -0.49 -2.13 1.41; C5 -2.32 -1.02 1.53; H6 -2.89 -1.96 1.51; C7 -3.01 0.16 2.19; H8 -3.70 0.67 1.50; H9 -3.65 -0.25 2.99; C10 -2.01 1.16 2.78; H11 -1.67 0.81 3.77; H12 -2.50 2.13 2.93; C13 -0.77 1.32 1.89; H14 -0.10 2.11 2.29; Si(s) 0.83 0.03 0.03; Mo(s) -1.65 -0.72 -0.94; Si(s) -1.11 1.78 0.05"}, "run_times": ["a search for a fragment's poses with the learned potential PET-MAD (68 atoms): 584 s on 16 vCPUs (AMD EPYC).", "relaxations with a learned potential, and not DFT (68 atoms): 21 s on one shared H100.", "rev-vdW-DF2 relaxation of a slab, 5 runs (54 to 68 atoms): 20 to 202 s each on 16 vCPUs (AMD EPYC, Intel Xeon).", "rev-vdW-DF2 single point on a slab, with a search for lower electronic states, 3 runs (54 to 68 atoms): 17 to 357 s each on 16 vCPUs (AMD EPYC, Intel Xeon).", "r²SCAN+rVV10 single point on a slab, with a search for lower electronic states, 2 runs (54 to 68 atoms): 51 to 80 s each on 16 vCPUs (AMD EPYC).", "optB88-vdW single point on a slab, with a search for lower electronic states, 2 runs (54 to 68 atoms): 41 to 44 s each on 16 vCPUs (Intel Xeon).", "RPBE single point on a slab, with a search for lower electronic states, 2 runs (54 to 68 atoms): 20 to 41 s each on 16 vCPUs (AMD EPYC, Intel Xeon).", "rev-vdW-DF2 force constants of an adsorbate by finite differences in the DFT code, 3 runs (68 atoms): 303 to 584 s each on 16 vCPUs (AMD EPYC, Intel Xeon)."]}